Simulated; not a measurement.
{"property": "capture of carriers at a defect's level", "host": "wurtzite ZnO", "formula": "ZnO", "space_group": "P6_3mc", "defect": "a vacancy of Zn next to a vacancy of Zn", "symbol": "v_Zn–v_Zn", "level": "(0/-1)", "series": ["Capture at the levels of v_Zn–v_Zn in wurtzite ZnO", "Capture at the (0/-1) level of v_Zn in wurtzite ZnO, alone and with a neighbouring defect"], "method": "Every value is calculated by DFT, and not measured, in our plane-wave PAW DFT code. Each is under its method's name: the screened hybrid HSE06; DD-r²SCAN, which is r²SCAN with a share of 1/ε∞ = 0.229 of unscreened exact exchange; the middle-range hybrid HISS; or plain r²SCAN, whose gap is too narrow. The cell has 140 sites, on r²SCAN's lattice, with one mean-value k-point and smooth cutoffs centred on 510 eV (HSE06 and HISS) and 540 eV (DD-r²SCAN and r²SCAN). Each charge's start came from a search of many sites, shapes and spins in r²SCAN and HSE06, on an earlier build. HSE06 relaxed those starts. To find two states that a downhill path joins, one charge's structure is then given the other charge and relaxed. Each method relaxed both states at those spins, and followed each along the line through the minima, with closed shells kept unpolarised. Lower electronic states were searched for at both minima's structures, and not at the other points. The points take a looser SCF tolerance than the default, which moved a test's energy by under 0.2 meV. Where the carrier leaves its orbital on the defect, the difference of the two curves is extended as a straight line. Levels have Kumagai and Oba's correction (Phys. Rev. B 89, 195205), and count from that method's own band edges. The ions beyond the cell are added, as a second vibration that a point charge displaces, to the relaxation energies, Huang–Rhys factors, light, barriers and cross-sections. Cross-sections follow Alkauskas, Yan and Van de Walle (Phys. Rev. B 90, 075202), on each method's anharmonic curves. All take HSE06's electron–phonon coupling with the bands within 26 meV of the edge, uncorrected for the cell's charge, and a point charge's Sommerfeld factor at HSE06's harmonic mean mass. That analysis is by our own code. There is no spin–orbit coupling, dispersion term, vibrational entropy or narrowing of the gap by vibrations.", "lab_check": {"result": "This kind missed most of the marks that were set before it was compared with measurements. Only its levels passed. The figures are HSE06's, mostly for Si, Ge and GaN, and no gate oxide or silicon nitride was checked.", "levels": "Passed in HSE06 and DD-r²SCAN, and missed in the other two. 55 of 57 were found, and missed by 0.13 eV on average (10% of the gap), and by up to 0.67. DD-r²SCAN's missed by 0.13, HISS's by 0.18 and r²SCAN's by 0.28. Differences within a host missed by 0.14 eV, which is 90% of their mean size, though those over 0.2 eV had the right sign in 93% of pairs. The only three in oxides (Ga₂O₃ and ZnO) were all about 0.4 eV too shallow (34 to 71% of their depth). HSE06's gaps of GaN and AlN are 8% too narrow, and the other hybrids' 5 to 16% too wide. Oxides' gaps may be further off.", "relaxation_energies": "Missed. 20 were too large by 0.17 eV on average (53% of the measured mean), as an offset and not a factor, and the other hybrids' were larger still. In GaN about 0.07 eV of that comes from how the measured ones are defined. Changes within a host were good to 28%, and those over 0.1 eV had the right sign in 96% of pairs. Ten phonon energies were 37% too low, largely as they leave out the ions beyond the cell.", "light": "Missed. All 16 energies were too low, by 0.45 eV on average (17%; DD-r²SCAN's missed by 12% and HISS's by 11%) and by up to 1.3 in ZnO, though changes over 0.2 eV within a host all had the right sign. Ten widths in GaN were within 11% on average, but their order was unreliable.", "cross_sections": "Missed badly. 30 of 44 got a value. The 16 that release under three times their relaxation energy were off by a median factor of 10, and by up to 10⁵. The other 14 were off by a median factor of about 6,000, and by up to 10¹⁰ or more, nearly all too low, as were all 7 at attractive centres.", "barriers": "Missed. The cross-sections' own had a value for only 11, which missed by 0.02 eV on average, or as much as their size. Of the 16 classical barriers on the curves, 8 were under 0.1 eV, and the rest were 0.12 to 2.3 eV. So a high barrier or a small cross-section here doesn't show that the real capture is slow."}, "known_error": "A random sample, of 69 levels of 25 defects, was repeated in HSE06 in a cell about twice as large, at one k-point. In gaps over 2 eV the levels moved by 0.3% of the gap on average, the relaxation energies by 1.5% of their mean and the barriers by 5% of theirs. In narrower gaps those were 1.3%, 7% and 27%, the last mostly in a few cases. Cross-sections typically moved under twofold, but at worst by over 10⁵ (in Ge). By the later, fuller set of those repeats, about one in nine distances between the minima, and one in seven Huang–Rhys factors, moved by 10% or more. Searching 26 crossings in all coordinates changed their barriers by about 20% of their mean, and lowered 5 by over 0.1 eV. In a small cell, VASP's HSE06 repeated 172 sums of the two relaxation energies to 0.3% of their mean in the wider gaps, and to 0.5% in the narrower. In one more it ended in another electronic state, and was 55% higher. A barrier that rests on an extended curve is rough. Searching 61 defects again, with three times the random moves, found a lower state at 7 of their 183 stable charges (4%).", "definitions": "Q is the mass-weighted distance along the straight line from the higher charge's minimum (x = 0) to the lower's (x = 1). A charge's relaxation energy is its energy at the other's structure above its own minimum. Its phonon energy is from the cell's curvature along Q about that minimum, and its Huang–Rhys factor counts the phonons in its relaxation. A barrier on the curves is the least classical energy at which the two states meet, with the carrier at its band's edge. Tunnelling or a crossing off the line can make a real activation energy far lower, and a repulsive centre's field adds to it. Marcus's is (released − λ)²/4λ, for the mean relaxation energy λ, where the two are within twofold. A capture is inverted if it releases more than the final charge's relaxation energy. Light's energies are vertical ones, between the level and that band's edge. They're given where they lie in the gap and both charges keep the carrier on the defect, and don't show that it glows. A width is at half height, for a Gaussian. It takes one vibration along the line for all those in the cell, and so is narrower than they would give wherever soft and stiff ones both take part. A cross-section is for direct capture by many phonons alone, into one final structure, and is the coefficient over √(3kT/m), with the density-of-states mass. It leaves out capture through excited or hydrogen-like states, other vibrations, Auger capture and light, so a real one can be far larger. The carrier is taken to be in its band, though many oxides trap holes by themselves. A host's atom between the sites, with an empty site beside it, has sometimes just swung aside by about 1 Å, with its bonds whole. A small v is a vacancy.", "notes_with_values_in_HSE06_unless_they_name_another_method": ["Some of these results are doubtful; see the notes after them."], "band_gap_eV": {"HSE06": 2.54, "DD-r²SCAN": 3.35, "HISS": 3.46, "r²SCAN": 1.26}, "level_above_valence_band_eV": {"HSE06": 0.83, "DD-r²SCAN": 1.34, "HISS": 1.36, "r²SCAN": 0.32}, "distance_between_the_minima_u½Å": {"HSE06": 2.69, "DD-r²SCAN": 2.82, "HISS": 2.82, "r²SCAN": 0.94}, "longest_move_of_an_atom_Å": {"HSE06": 0.16, "DD-r²SCAN": 0.17, "HISS": 0.18, "r²SCAN": 0.08}, "part_of_each_relaxation_energy_from_ions_beyond_the_cell_eV": 0.21, "states": [{"charge": 0, "net_spin_μB": 2, "structure_in_HSE06": "One O lies between the sites, with 1 O at 1.30 Å and 2 Zn at 2.18 to 2.21 Å. One O lies between the sites, with 1 O at 1.30 Å and 2 Zn at 2.19 to 2.20 Å. A 4-fold site of Zn is empty, 1.64 Å from the O and 1.60 Å from the O. A 4-fold site of O is empty, 1.01 Å from the O and 2.27 Å from the O. A 4-fold site of Zn is empty, 4.19 Å from the O and 3.00 Å from the O. A 4-fold site of O is empty, 2.33 Å from the O and 1.06 Å from the O. Those two atoms are 1.30 Å apart.", "relaxation_is_a_rough_one_from_an_extended_curve_in": "HSE06 and DD-r²SCAN", "relaxation_energy_eV": {"HSE06": 0.7, "DD-r²SCAN": 0.82, "HISS": 0.93, "r²SCAN": 0.26}, "phonon_energy_meV": {"HSE06": 24, "DD-r²SCAN": 25, "HISS": 27, "r²SCAN": 22}, "Huang_Rhys_factor": {"HSE06": 24.0, "DD-r²SCAN": 27.0, "HISS": 30.0, "r²SCAN": 5.2}}, {"charge": -1, "net_spin_μB": 1, "structure_in_HSE06": "One O lies between the sites, with 1 O at 1.30 Å and 2 Zn at 2.18 to 2.21 Å. One O lies between the sites, with 1 O at 1.30 Å and 2 Zn at 2.20 Å. A 4-fold site of Zn is empty, 1.64 Å from the O and 1.60 Å from the O. A 4-fold site of O is empty, 1.01 Å from the O and 2.27 Å from the O. A 4-fold site of Zn is empty, 4.18 Å from the O and 2.99 Å from the O. A 4-fold site of O is empty, 2.32 Å from the O and 1.05 Å from the O. Those two atoms are 1.30 Å apart.", "relaxation_energy_eV": {"HSE06": 0.88, "DD-r²SCAN": 0.99, "HISS": 1.09, "r²SCAN": 0.27}, "phonon_energy_meV": {"HSE06": 29, "DD-r²SCAN": 30, "HISS": 32, "r²SCAN": 24}, "Huang_Rhys_factor": {"HSE06": 26.0, "DD-r²SCAN": 29.0, "HISS": 30.0, "r²SCAN": 5.5}}], "electron_capture": {"reaction": "v_Zn–v_Zn(0) + e⁻ → v_Zn–v_Zn(-1)", "centre": "neutral", "energy_released_eV": {"HSE06": 1.71, "DD-r²SCAN": 2.01, "HISS": 2.1, "r²SCAN": 0.94}, "barrier_rests_on_an_extended_curve_in": "DD-r²SCAN", "Marcus's_barrier_eV": {"HSE06": 0.26, "DD-r²SCAN": 0.34, "HISS": 0.3, "r²SCAN": 0.43}, "emitted_light_eV": {"HSE06": 0.82, "DD-r²SCAN": 1.02, "HISS": 1.01, "r²SCAN": 0.67}, "its_width_at_0_K_eV": {"HSE06": 0.44, "DD-r²SCAN": 0.46, "HISS": 0.48, "r²SCAN": 0.3}, "absorbed_light_that_frees_the_carrier_eV": {"HISS": 3.03, "r²SCAN": 1.2}, "direct_multiphonon_cross_section_at_300_K_cm²": {"HSE06": 4.2e-18, "DD-r²SCAN": 7.2e-19, "HISS": 9.8e-19, "r²SCAN": 2.1e-19}, "its_range_among_the_hybrids_in_decades": 0.8, "in_HSE06": {"coupling_eV_per_u½Å": 0.019, "coupling_taken_at": "v_Zn–v_Zn(0)", "Sommerfeld_factor_at_300_K": 1.0, "coefficient_at_300_K_cm³_per_s": 9.9e-11, "cross_section_cm²": {"150 K": 8.2e-19, "450 K": 1.2e-17}, "its_activation_energy_near_300_K_eV": 0.07}}, "hole_capture": {"reaction": "v_Zn–v_Zn(-1) + h⁺ → v_Zn–v_Zn(0)", "centre": "attractive", "energy_released_eV": {"HSE06": 0.83, "DD-r²SCAN": 1.34, "HISS": 1.36, "r²SCAN": 0.32}, "barrier_rests_on_an_extended_curve_in": "HSE06, DD-r²SCAN, HISS and r²SCAN", "barrier_on_the_curves_eV": {"HSE06": 0.01, "HISS": 0.06, "r²SCAN": 0.0}, "Marcus's_barrier_eV": {"HSE06": 0.0, "DD-r²SCAN": 0.05, "HISS": 0.03, "r²SCAN": 0.0}, "emitted_light_eV": {"HISS": 0.43, "r²SCAN": 0.06}, "absorbed_light_that_frees_the_carrier_eV": {"HSE06": 1.72, "DD-r²SCAN": 2.33, "HISS": 2.45, "r²SCAN": 0.59}, "doubts_on_the_cross_section": "A value over 2.5e-14 cm² passes what s-wave scattering allows at 300 K, so it only shows that the capture is very fast.", "direct_multiphonon_cross_section_at_300_K_cm²": {"HSE06": 7.6e-13, "DD-r²SCAN": 6.9e-14, "HISS": 1.8e-13, "r²SCAN": 1.8e-13}, "its_range_among_the_hybrids_in_decades": 1.0, "in_HSE06": {"coupling_eV_per_u½Å": 0.047, "coupling_taken_at": "v_Zn–v_Zn(0)", "Sommerfeld_factor_at_300_K": 15.0, "coefficient_at_300_K_cm³_per_s": 6.8e-06, "cross_section_cm²": {"150 K": 1.6e-12, "450 K": 4.7e-13}, "its_activation_energy_near_300_K_eV": -0.03}}, "agreement_between_methods": {"the_level_lies": {"in the gap's lower half": "HSE06, DD-r²SCAN, HISS and r²SCAN"}, "the_lower_barrier_on_the_curves_is": {"the hole's": "HSE06, DD-r²SCAN, HISS and r²SCAN"}, "the_electron's_capture_is": {"inverted": "HSE06, DD-r²SCAN, HISS and r²SCAN"}, "the_hole's_capture_is": {"inverted": "HSE06, DD-r²SCAN, HISS and r²SCAN"}, "range_of_λ_among_the_hybrids_as_percent_of_its_mean": 24}, "atoms_in_HSE06": {"orbital_that_takes_the_carrier": "By Löwdin's projections at x = 0.5 and one k-point, which can make like atoms differ, it has 68% on O7 (mostly p), and 13% on the half of the atoms that is furthest from the defect.", "bonds_and_near_distances_that_change_most_Å_from_0_to_-1": ["O3–O5 3.404 → 3.560", "Zn6–O7 2.017 → 1.889", "Zn7–O7 2.002 → 1.880", "Zn8–O7 1.991 → 1.874", "O2–O5 4.153 → 4.254", "O2–O7 4.235 → 4.159", "Zn6–O9 2.009 → 2.083", "Zn8–O10 1.963 → 2.020", "O8–Zn7 1.938 → 1.993"], "shortest_distances_between_a_vacancy's_neighbours_Å": ["O–O 1.30 → 1.30 (3.24 in the perfect crystal)", "O–O 3.25 → 3.28 (3.24 in the perfect crystal)", "O–O 3.26 → 3.29 (3.24 in the perfect crystal)", "O–O 3.30 → 3.28 (3.21 in the perfect crystal)", "O–O 3.32 → 3.29 (3.21 in the perfect crystal)", "O–O 3.46 → 3.47 (3.21 in the perfect crystal)"], "columns": "atom | place at x = 0, in Å from the defect's middle | move to x = 1, in Å | moments at x = 0 and 1, in μB | Bader charges likewise", "nearest_atoms": ["O1 | 1.21 -0.51 -0.36 | -0.01 0.00 0.01 | 0.45 0.45 | -0.40 -0.40", "O2 | -0.09 -0.50 -0.35 | -0.01 0.00 0.01 | 0.48 0.48 | -0.36 -0.36", "O3 | -4.36 -0.25 -0.17 | -0.04 -0.05 0.00 | 0.01 0.00 | -1.28 -1.29", "O4 | 0.56 2.68 -0.20 | 0.00 0.03 0.01 | 0.00 0.00 | -1.28 -1.29", "O5 | -2.70 0.74 2.64 | -0.01 -0.03 0.16 | 0.01 0.00 | -1.29 -1.30", "Zn1 | -1.03 -2.25 0.58 | -0.01 0.00 0.01 | 0.01 0.01 | 1.31 1.31", "O6 | 0.55 0.72 2.65 | 0.00 -0.01 -0.01 | 0.00 0.00 | -1.29 -1.29", "Zn2 | -1.03 -0.18 -2.32 | -0.02 0.03 0.02 | 0.01 0.01 | 1.32 1.31", "Zn3 | 2.06 -2.29 0.57 | 0.00 0.00 0.00 | 0.01 0.01 | 1.30 1.30", "Zn4 | 2.07 -0.19 -2.37 | -0.01 0.01 0.01 | 0.01 0.01 | 1.31 1.30", "O7 | -2.71 2.83 -0.20 | 0.01 -0.09 0.04 | 0.82 0.00 | -0.77 -1.29", "Zn5 | 4.06 0.94 0.63 | 0.00 0.01 -0.02 | 0.00 0.00 | 1.27 1.26", "Zn6 | -0.96 3.48 0.56 | -0.11 -0.06 -0.06 | 0.02 0.00 | 1.32 1.30", "O8 | -2.67 0.71 -2.73 | -0.01 0.01 -0.01 | 0.01 0.00 | -1.29 -1.30", "Zn7 | -2.70 2.57 -2.19 | 0.00 0.02 0.15 | 0.02 0.00 | 1.32 1.30", "Zn8 | -4.42 3.53 0.54 | 0.12 -0.05 -0.05 | 0.02 0.00 | 1.32 1.30", "O9 | -1.10 5.37 -0.11 | 0.03 0.04 0.01 | 0.03 0.00 | -1.29 -1.31", "O10 | -4.32 5.38 -0.13 | -0.02 0.03 0.01 | 0.02 0.00 | -1.30 -1.31"]}, "curves_in_HSE06": {"columns": "x | Q in u½Å | the cell's energy in eV above its own minimum, of v_Zn–v_Zn(0) | of v_Zn–v_Zn(-1). Brackets mark a point that the curve leaves out, as one charge's electrons are changing their state there or before it, and a dash one that wasn't obtained.", "points": ["-2.33 | -6.26 | 2.590 | –", "-1.69 | -4.56 | 1.393 | –", "-1.10 | -2.97 | 0.598 | (2.435)", "-0.55 | -1.48 | 0.148 | 1.543", "0.00 | 0.00 | 0.000 | 0.676", "0.25 | 0.67 | 0.029 | 0.389", "0.50 | 1.34 | 0.113 | 0.177", "0.75 | 2.02 | (0.235) | 0.045", "1.00 | 2.69 | (0.365) | 0.000", "1.44 | 3.88 | (0.619) | 0.151", "1.88 | 5.04 | – | 0.616", "2.30 | 6.19 | – | 1.417", "2.73 | 7.34 | – | 2.620"]}, "host_crystal": {"primitive_cell_Å": ["3.2354 0.0000 0.0000", "-1.6177 2.8020 0.0000", "0.0000 0.0000 5.2115"], "supercell_matrix": [[2, 4, -1], [1, -3, -1], [-4, -3, -1]], "nearest_image_Å": 12.4, "means_over_directions_in_r²SCAN": {"optical_permittivity": 4.36, "static_permittivity": 9.08, "mean_longitudinal_optical_phonon_meV": 70}, "masses_of_one_band_and_valley_in_HSE06": {"electron": {"density_of_states": 0.25, "harmonic_mean": 0.25}, "hole": {"density_of_states": 1.7, "harmonic_mean": 0.7}}}, "notes_on_the_results": {"notes_with_values_in_HSE06_unless_they_name_another_method": ["In r²SCAN the search's lowest v_Zn–v_Zn(-1) had a net spin of 3 μB, but that method's values here are at HSE06's spin.", "In r²SCAN part of the carrier's orbital lies far from the defect's middle, so its values may depend on the cell's size."]}, "run_times": ["HSE06 relaxation and search for lower electronic states in our DFT code, 3 runs (138 atoms): 23 to 34 s each on one H100.", "HSE06 in our DFT code: both charges' relaxations, the points of both curves, and the searches for lower electronic states (138 atoms): 185 s on one H100.", "HSE06 relaxation of the perfect supercell, and band edges in the primitive cell, in our DFT code (140 atoms): 13 s on one H200.", "HSE06 electron–phonon couplings with the band edges in our DFT code (138 atoms): 138 s on one H100.", "DD-r²SCAN in our DFT code: both charges' relaxations, the points of both curves, and the searches for lower electronic states (138 atoms): 247 s on one H100.", "DD-r²SCAN relaxation of the perfect supercell, and band edges in the primitive cell, in our DFT code (140 atoms): 17 s on one H200.", "HISS in our DFT code: both charges' relaxations, the points of both curves, and the searches for lower electronic states (138 atoms): 226 s on one H100.", "HISS relaxation of the perfect supercell, and band edges in the primitive cell, in our DFT code (140 atoms): 26 s on one H200.", "r²SCAN in our DFT code: both charges' relaxations, the points of both curves, and the searches for lower electronic states (138 atoms): 1,225 s on 32 vCPUs (AMD EPYC 9755).", "r²SCAN relaxation of the perfect supercell, and band edges in the primitive cell, in our DFT code (140 atoms): 12 s on 32 vCPUs (AMD EPYC)."]}